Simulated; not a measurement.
{"formula": "MnFeF4", "space_group": "Pnc2", "property": "effective masses", "method": {"name": "r²SCAN+U without spin–orbit coupling or phonons, as the bare bands' conductivity masses, averaged over each edge's carriers at 300 K", "program": "The DFT code and BoltzTraP2 26.3.1"}, "notes": ["A carrier's mass is the harmonic mean over directions.", "The distance to the next band is the least at one k-point, among the states within 0.1 eV of the edge.", "The moments are held in their order, which a real crystal may have lost at 300 K. Another order, even of nearly the same energy, can halve or double a heavy mass.", "Values are capped at 50 mₑ. A heavier mass is only rough, and the interpolation's noise can make it far too light.", "These masses can depend strongly on the U, and with the same U two codes differed by a quarter in one of our tests. Real carriers in such a crystal may hop as small polarons, which are left out.", "Coordinates of k are in the reciprocal axes of the conventional cell.", "The remaining notes are on the crystal's structure and ground state.", "In our tests on five chlorides and bromides, the gap in r²SCAN with a U was up to 1.5 eV too narrow. We have tested no fluoride, whose gap may be several eV too narrow.", "r²SCAN+U can choose the wrong magnetic order, or give one to a crystal that really has none."], "caution": "Some of these results are doubtful; see the notes after them.", "structure": {"cell": {"a": 5.415, "b": 4.881, "c": 5.722}, "sites": [["Mn", "2a", 0, 0, 0], ["Fe", "2b", 0.5, 0, 0.3231], ["F", "4c", 0.1707, 0.222, 0.2804], ["F", "4c", 0.3352, 0.7326, 0.5532]], "relaxed_in": "r²SCAN+U (U = 1.7 eV on Mn and 2.5 eV on Fe)", "starting_structure": "a calculated one from the Alexandria database"}, "values": {"electron_mass_mₑ": 0.53, "electron_masses_by_direction_mₑ": {"along a": 0.51, "along b": 0.54, "along c": 0.55}, "electron_density_of_states_mass_mₑ": 0.53, "effective_density_of_conduction_states_at_300_K_per_cm3": 9.6e+18, "conduction_bottom_at": "Γ", "distance_to_the_next_conduction_band_of_its_spin_eV": 0.54, "hole_mass_mₑ": 27, "hole_masses_by_direction_mₑ": {"along a": 13, "along b": 35, "along c": "over 50"}, "hole_density_of_states_mass_mₑ": 22, "effective_density_of_valence_states_at_300_K_per_cm3": 2.6e+21, "valence_top_at": "Γ", "distance_to_the_next_valence_band_of_its_spin_eV": 0.96}, "ground_state": {"method": "r²SCAN+U", "program": "dft", "energy_above_hull_meV_per_atom": 16, "magnetic_order": "antiferromagnetic"}, "notes_on_the_results": {"notes": ["Holes, whose edge lies at Γ: 13.1 mₑ along a, 35.4 along b and 140 along c, with a harmonic mean of 26.9. Their density-of-states mass, with all bands and valleys, is 22.0 mₑ. At the edge's own wavevector, the next band of its spin lies 1.13 eV lower. Among the states within 0.1 eV of the edge, that vertical distance falls to about 0.96 eV.", "HSE06 puts the valence top at zone-boundary point k = (0.5, 0.5, 0.5), so the holes' masses may differ from these.", "The remaining notes are on the crystal's structure and ground state.", "Another structure of this formula, one built by analogy with a form of MgMnF₄, in space group P2_1/c, lies 15 meV per atom below the crystal."], "on_the_method": {"known_error": "We have no test on magnets or on bands as narrow as its holes', whose masses depend strongly on the functional and the U, and whose real carriers often hop as small polarons."}}, "run_times": {"this_property": ["r²SCAN+U single point with band energies, 5 runs (12 atoms, 250 k-points, spin-polarised): from 21 s (bands at 102 k-points) to 54 s (bands at 320 k-points) on 16 vCPUs (AMD EPYC), summing to 2.6 min.", "BoltzTraP2, band interpolation and Boltzmann transport (12 atoms, 4 bands, 344 irreducible k-points): 4 s on 4 vCPUs (AMD EPYC).", "Together these used 41 vCPU-minutes."]}}